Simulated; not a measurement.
{"formula": "Zn3In", "space_group": "Cmcm", "property": "orbital make-up of the electronic states", "method": {"name": "r²SCAN, with Löwdin's projections of the states", "program": "our DFT code", "known_error": "In our tests on 61 crystals, our DFT code and VASP agreed within 0.05 eV on a centre and 1 point on a share nine times in ten, but another choice of orbitals often changes a share by 10 to 60% of itself, and typically moves a centre by 0.1 eV, or by 0.3 for an early metal's d and 0.7 for a metal's p."}, "notes": ["Our DFT code projects the states on free atoms' orbitals, made orthogonal by Löwdin's method, and our own script averages over energy, so counts and shares are approximate.", "A shell's centre is the mean energy of the middle 80% of its filled states, over all its element's atoms, and its marks are the means around their 10% and 90% points. Its count includes its share of the bonds, so a formally empty shell has one too.", "In our tests against measurement (in arXiv:1505.05245 and arXiv:2007.11150), r²SCAN put the d states of Zn and Cd 1.6 to 3.2 eV too high.", "Energies are from the Fermi level, and states are counted down to −17 eV. A shell may have gaps between its marks, so its centre is a mean and needn't be a level. Weight in a distant band can pull a mark far out, and the centre too.", "Densities of states are of both spins, and are converged to about 5%, except beside narrow peaks and in dips. Those at the Fermi level are averaged over about 0.1 eV, so beside a steep edge they take in its tail.", "These states are calculated without spin–orbit coupling, which would split In 5p."], "caution": "Some of these results are doubtful; see the notes after them.", "values": {"filled_shells": {"Zn 3d": {"electrons_per_atom": 10.0, "centre_eV": -7.9, "lower_mark_eV": -8.5, "upper_mark_eV": -7.4}, "In 5s": {"electrons_per_atom": 1.6, "centre_eV": -5.29, "lower_mark_eV": -9.0, "upper_mark_eV": -1.4}, "In 5p": {"electrons_per_atom": 2.7, "centre_eV": -3.71, "lower_mark_eV": -8.1, "upper_mark_eV": -0.8}}, "states_at_the_fermi_level_per_eV_per_atom": 0.25, "mean_states_per_eV_per_atom_in_ranges_from_the_fermi_level": {"−1.5 to 0 eV": 0.28, "−0.3 to 0 eV": 0.26, "0 to 0.3 eV": 0.27, "0 to 1.5 eV": 0.32}, "shares_at_the_fermi_level_percent": {"In 5p": 31, "In 5s": 10, "Zn 3d": 2, "the rest": 57}, "states_at_the_fermi_level_per_eV_per_atom_of_its_element": {"Zn 3d": 0.006, "In 5s": 0.098, "In 5p": 0.32}}, "structure": {"cell": {"a": 5.252, "b": 12.669, "c": 4.238}, "sites": [["Zn", "4c", 0, 0.1169, 0.25], ["Zn", "8g", 0.2404, 0.4289, 0.25], ["In", "4c", 0, 0.7037, 0.25]], "relaxed_in": "r²SCAN", "starting_structure": "a calculated one from the Alexandria database"}, "ground_state": {"method": "r²SCAN", "program": "our DFT code", "energy_above_hull_meV_per_atom": 75, "magnetic_order": "none"}, "notes_on_the_results": {"notes": ["Within 1.5 eV of the Fermi level the density of states, per eV and atom and averaged over about 0.1 eV, is highest (0.36) at +1.15 eV. Within 1.5 eV of the Fermi level it is lowest (0.25) at −0.50 eV.", "The rest of the states lies in shells that aren't named, such as most elements' outer s, or in no orbital, as between the atoms. At the Fermi level it is so large that the named shells are a poor description. Most metals' empty p shells aren't projected on, so their neighbours' counts and shares take in part of that weight.", "The remaining notes are on the crystal's structure and ground state.", "Started from a learned potential's guess instead, DFT relaxes the crystal into another form, with space group Cmcm and 18.65 Å³ per atom, which is 8 meV per atom lower, and which the energy above the hull doesn't count.", "Learned potentials relaxed some other structures of this formula and put them higher, and DFT didn't calculate them, so one may still be lower."]}, "run_times": {"this_property": ["Our DFT code, r²SCAN single point with density of states (8 atoms, 576 k-points, 3,136-point k-mesh for the density of states): 23 s on 16 vCPUs (AMD EPYC)."]}}